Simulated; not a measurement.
{"film": "Mo", "face": "Mo(110)", "precursor": "MoO2F2", "co_reactants": ["NH3"], "about": "A calculated cycle of thermal atomic layer deposition (ALD), in growth on one face of the film itself, so it says nothing of nucleation on another material. Its values are calculated, and use a measurement only where they say so. The precursor and the process may never have been tried, and volatility wasn't calculated. * marks an adsorbed species, (g) a gas and (s) a solid. Formulas show which atoms are joined, and no multiple bonds.", "caveat": "In rev-vdW-DF2's tests of this slab with Cl, CO and an adatom, a finer k-mesh than the energies' moved an energy of adsorption by up to 0.03 eV (1.5%), a wider cell (where the site was the same) by 0.02 eV (0.8%), and more held layers by 0.02 eV (0.9%), where the percentages are of those energies' mean size.", "series": ["Thermal ALD on Mo(110) with NH3, in which the metal's precursor changes", "Thermal ALD on Mo(110) from MoO2F2, in which the co-reactant changes", "Thermal ALD from MoO2F2 and NH3, in which the film or its face changes"], "conditions": "MoO2F2 at 10 Pa for 2 s, then NH3 at 100 Pa for 10 s, each followed by 5 s in vacuum.", "method": {"slab": "The slab was cut from the crystal at rev-vdW-DF2's lattice (a = 3.149 Å), and is 6.7 Å thick, with its lowest 50% of atoms held.", "dft": "Plane-wave PAW DFT in our DFT code. Each adsorbed fragment and each step was calculated alone on a slab about 11 to 14 Å wide. Learned potentials proposed poses and paths, and rev-vdW-DF2 gave the structures and the adsorbates' harmonic vibrations. r²SCAN+rVV10, optB88-vdW and RPBE are single points on those. optB88-vdW is close kin to rev-vdW-DF2, so their agreement shows little. RPBE has no dispersion, and can leave a molecule unbound on those structures, which acts as a false barrier to its landing, so its kinetics means little for bulky precursors.", "network": "The steps were listed by rule: the loss of each ligand, the scissions of small fragments, chosen transfers of H and of ligands, and the ways to volatile products. A step outside that list may be faster. A metal complex or silane that any of our cycles doses is taken only in the pose in which it lands, even where a step makes it on the face. Some have a form that is lower by 0.2 to about 2 eV, so such a step can be far too slow.", "rates": "Harmonic transition-state theory, on the adsorbates' own modes less a saddle's lowest, with those under 50 cm⁻¹ raised to that, and ideal gases with their full entropy. There's no tunnelling, and equivalent paths count once. Diffusion and a molecule's landing in its adsorbed state are assumed to have no barrier. An atom joins or leaves a solid, with no barrier, as a bare adatom. On a flat face a lone one usually lies well above the solid, so the last ligand may leave more easily at a real step or island. A metal atom can also do so with one of the face's O, as at a kink, and in a further run with one halogen. Either can give etching, which may or may not be real. Where DFT's layers of a compound film's own elements, or of Al or Zn, gather into islands, atoms also pass straight between those and the solids, which can speed etching as well as growth, though a step's values are a lone adatom's. Other atoms first have to leave theirs.", "simulation": "Our own mean-field rate equations, with 15 sites a nm² and nothing fitted to measurements, ran from the clean face for up to 100 cycles. Residues can go on building up for thousands, so even a growth that isn't marked as still changing may later fall, or stop. By-products never return, one with a metal, Si or B but no C or H leaves no faster than its vapour pressure in that functional allows (where it isn't also a reactant, and the calculated solids and 100 Pa of O2 can make it up; RPBE's is often many powers of ten above the others', and can give false etching), and the face keeps its structure. In a cycle, residues stay on top and block the face, and a solid that their chemical potentials favour is only noted. The precursor was also run by itself, on the steps that all its cycles on this face share, and once more with its metal's carbides, nitrides, oxides and phosphides free to grow and one atomic layer of the film within reach. Any carbon of its own can also become graphite, with no barrier, in a third such run, and in no other. In those three its own O, and its N except on a nitride, are crowded as its other fragments are. No other solid has a surface of its own, so the model can miss the growth of an oxide that ends a real window. The cycles ended sooner only where they repeated exactly, or were very slow to integrate. Any others are marked as still changing if their deposit varied by over 5% plus 0.005 atoms a nm² in the last 30, unless they swing. A swing's mean can depend on the time steps. Bare foreign adatoms that are under 1e-20 a site name no solid, unless the face also holds islands of them, or bare carbon chains.", "crowding": "A fragment's binding weakens as in DFT's layers of it, or of one with the same two or more atoms other than H, and steeply beyond the densest, which a small cell can make too sharp for a large ligand. Any other, and NH3, is raised by the layer's spreading pressure times its van der Waals footprint, and if it's volatile by at most its binding. Any attraction in DFT's layers is left out, unless single atoms gather into islands. A gas with a calculated vapour pressure counts as volatile above 1e-4 Pa, a sharp switch that can itself start or stop the growth. Only this cycle's own layers lend their curves, so another cycle on this face may crowd the same fragment differently. A molecule that may lie on top of the layer takes almost no room, so one that evaporates slowly can pile up past a layer. A metal complex's saddle is raised as its reactants are, and any other by the mean of its two sides. There are no hydrogen bonds between unlike species, so NH3 and H2O are hindered too much. In 5678 of our rev-vdW-DF2 calculations of a fragment or a saddle in a layer of another, made after this rule was chosen, the mean rise was 0.52 eV, and 0.80 eV by this rule, whose mean error was 0.50 eV (77% of the rises' mean size). 40% of those layers were of O, CO, Cl or F, and 75% on pure metals. A full layer can jam, since a step's products need their whole size in it, which can give a false lack of growth. Growth can be very sensitive to those sizes: making one residue 7% smaller cut one cycle's a hundredfold, and giving fragments that differ only in H their own sizes, in place of one, moved some onsets by over 200 K, in several functionals alike. The model also assumes that H crowds only H, that bare metal atoms crowd only each other, that a co-reactant's own O, N, halogen, Si, B, Al or Zn species crowd only each other (but for O beside a halide or oxide precursor), and that all the rest crowd each other. In DFT's layers those groups do crowd each other. The assumption stands in for a real layer's defects and for reactions on top of it, so the groups' amounts can add up to more than a real face holds. One further run has a single group."}, "checks_against_measurements": ["This model missed our pass mark against published processes (70% of each outcome right, and temperatures within 50 K, better than guessing their median and 75% in order). So did an earlier version, whose cases guided its changes. It ran at its own doses, on flat faces, and is fitted to no case, but wasn't built blind to any. Growth counted, self-limited or not, at any temperature that the paper tried, unless one foreign solid stayed favoured. The figures are rev-vdW-DF2's. Its new cases are too few for a pass. Of 6 processes that grew the metal, it grew it in 3, but all of those are just old cases with one more dose. In 6 that grew an oxide or a nitride, it grew no metal, but nothing else either. For 7 precursors, its temperatures of decomposition were a mean 219 K from the published ones (42% of the absolute temperature; +162 K with its sign), or 120 K (23%; +40 K) if their carbon can become graphite, against 85 K for guessing their median. Many of the published ones are only upper bounds, and one is disputed. On the old cases, which are no test of the changes, it grew the metal in 19 of the 24 that did (RPBE in 4, and rev-vdW-DF2 in 2 if every adsorbate crowds every other), and wrongly in 3 of the 11 that didn't. It was off by 78 K (16%; +58 K) in 18 lowest reported temperatures of growth, against 47 K for guessing, and by 267 K (50%; +255 K) in 8 of decomposition, or 126 K (24%; +37 K) with graphite, against 86 K. Temperatures outside 50 to 650 °C count as those ends, and without graphite 9 of the 15 precursors didn't decompose below 650 °C. Most of the processes that grew the metal burn the ligands of Ru, Rh or Ir, and none confirms the model's growth from a chloride, or of a silicide or an aluminide.", "Against the tabulated enthalpies of 26 whole reactions of 12 precursors (halides, carbonyls and RuO₄), for each molecule of precursor, the mean absolute error was 1.57 eV (47% of the mean size) in rev-vdW-DF2, 1.59 (47%) in r²SCAN+rVV10, 1.94 (57%) in optB88-vdW and 1.76 (52%) in RPBE. Every one was too far uphill in every method, so the methods' spread doesn't show this error. VASP repeated three of them in all but RPBE, and was a further 0.05 to 0.36 eV uphill (2% to 13% of the error). In rev-vdW-DF2, 93 differences between them of over 0.3 eV (5.1 on average) were 15% off, and 95% had the right sign. So rev-vdW-DF2 missed our pass mark (0.5 eV and 15%). For 3 that burn two precursors' ligands, the mean absolute error was 5.53 eV (8.9% of the mean size) in rev-vdW-DF2, 4.46 (7.1%) in r²SCAN+rVV10, 5.67 (9.1%) in optB88-vdW and 4.88 (7.8%) in RPBE. So rev-vdW-DF2 missed our pass mark (the same).", "Against 15 barriers of small molecules on Ru, Rh, Ir and NiAl, derived from measurements (three are those of functionals that match molecular beams, one of them RPBE), the mean absolute error was 0.41 eV (46% of the mean size) in rev-vdW-DF2, 0.50 (55%) in r²SCAN+rVV10, 0.35 (39%) in optB88-vdW and 0.16 (18%) in RPBE. On average rev-vdW-DF2 put the 7 from the gas 0.56 eV (77%) too low, the 5 splittings on the surface 0.29 eV (31%) too low and the 3 recombinations 0.28 eV (22%) too high. In rev-vdW-DF2, 29 differences between them of over 0.2 eV (0.87 on average) were 58% off, and 86% had the right sign. So rev-vdW-DF2 missed our pass mark (0.2 eV and 25%, with differences under 50% off and 85% right in sign). RPBE met it. Trends between faces are barely tested. No measured case had a halogen, a precursor or a large ligand, or was on Mo or a silicide.", "Against 9 binding energies of H, O and small molecules on Ru, Rh and Ir, derived from measurements, the mean absolute error was 0.33 eV (29% of the mean size) in rev-vdW-DF2, 0.49 (43%) in r²SCAN+rVV10, 0.33 (29%) in optB88-vdW and 0.29 (25%) in RPBE. In rev-vdW-DF2, all of them were too strong. RPBE's error is mostly that of NH₃ and two alkanes, which it binds too weakly or not at all. In rev-vdW-DF2, 7 differences between them of over 0.2 eV (0.61 on average) were 25% off, and 100% had the right sign. So rev-vdW-DF2 missed our pass mark (0.2 eV and 25%, with differences under 50% off and 85% right in sign). Trends between faces are barely tested. No measured case had a halogen, a precursor or a large ligand, or was on Mo or a compound."], "this_network": {"fragments": 39, "steps": {"with a saddle": 62, "with no saddle on their lowest proposed path": 1, "with an estimated top": 1, "dropped, since a fragment of theirs falls apart by itself": 1}, "layers": 9}, "how_steps_are_given": "Each functional's list is the reaction energy and the barrier (electronic, in eV), and log10 of the rate constant per second at 200, 300 and 400 °C. All are for the bare face, and count from reactants that lie apart, so crowding changes them. A rate is the constant times each reactant's coverage, and a landing's is for one site at its dose's pressure. The bonds and the prefactor are rev-vdW-DF2's, and the prefactor goes with the electronic barrier at 300 °C. The lists of fastest steps rank only scissions, chosen transfers and desorption, and not additions or most other reverse steps, which may be faster.", "cycle": {"simulation": "rev-vdW-DF2's at 400 °C", "outcome": "no growth of Mo, with solid MoN favoured", "route": "A closed route for one unit of film, which doesn't run at any useful rate. It's pieced together from the commonest steps in any of that simulation's cycles, with a preference for taking up a co-reactant and for ordinary by-products.", "net": {"reaction": "MoO2F2(g) + 2 NH3(g) → Mo(s) + N2(g) + 2 H2O(g) + 2 HF(g)", "electronic energy, and free energy at 200, 300 and 400 °C with each gas at 1 bar, in eV": {"rev-vdW-DF2": [2.11, 0.74, 0.48, 0.22], "r²SCAN+rVV10": [2.22, 0.86, 0.6, 0.33], "optB88-vdW": [2.33, 0.96, 0.7, 0.44], "RPBE": [2.33, 0.96, 0.7, 0.44]}, "agreement": "The functionals agree on the sign at 300 °C, where they differ by up to 0.22 eV, or 35% of its mean size.", "by_other_methods": {"about": "Enthalpy at 298 K, partly from measurement. The gases and the solid's free atoms are in each method, in Gaussians, with rev-vdW-DF2's vibrations. The atoms condense by their elements' measured enthalpies of sublimation (CRC Handbook, 2000), and a compound forms from its elements in rev-vdW-DF2. It has no spin–orbit coupling, whose lowering of a heavy atom would put deposition further downhill. No rate or simulation uses it. Against the tabulated enthalpies of 12 reductions of gaseous halides and oxides by H₂, the mean absolute error was 0.46 eV (20% of the mean size) in ωB97M-V, 0.55 (23%) in ωB97M(2) and 0.35 (15%) in CCSD(T). So ωB97M-V missed our pass mark (0.5 eV and 15%). On the 26 reactions by which the slabs' methods were checked, the mean absolute error was 0.72 eV (21% of the mean size) in ωB97M-V, 0.85 (25%) in ωB97M(2) and 0.32 (9.4%) in CCSD(T). On the 3 that burn ligands, the mean absolute error was 1.68 eV (2.7% of the mean size) in ωB97M-V, 1.68 (2.7%) in ωB97M(2) and 0.32 (2.1%) in CCSD(T) (on the 1 that gave a value). No scored case had Rh or Ir.", "enthalpy_at_25_°C_eV": {"CCSD(T)": 0.1, "ωB97M-V": -0.01, "ωB97M(2)": 0.7}}}, "doses": [{"dose": "MoO2F2", "sum": "MoO2F2(g) → Mo(s) + 2 F* + 2 O*", "steps": [{"step": "MoO2F2(g) → MoO2F2*", "rev-vdW-DF2": [-4.05, 0.0, 3.8, 3.8, 3.7], "r²SCAN+rVV10": [-4.54, 0.0, 3.8, 3.8, 3.7], "optB88-vdW": [-4.08, 0.0, 3.8, 3.8, 3.7], "RPBE": [-2.51, 0.0, 3.8, 3.8, 3.7]}, {"step": "MoO2F2* → MoO2F* + F*", "rev-vdW-DF2": [-0.27, 0.45, 8.3, 9.2, 9.7], "r²SCAN+rVV10": [-0.36, 0.43, 8.5, 9.3, 9.9], "optB88-vdW": [-0.27, 0.42, 8.7, 9.4, 10.0], "RPBE": [-0.16, 0.48, 8.0, 8.9, 9.5], "bonds_at_the_saddle": "Mo–F 2.96 Å", "log10_prefactor": 13.1}, {"step": "MoO2F* → MoOF* + O*", "rev-vdW-DF2": [-0.43, 0.25, 10.0, 10.4, 10.8], "r²SCAN+rVV10": [-0.43, 0.22, 10.3, 10.7, 11.0], "optB88-vdW": [-0.46, 0.22, 10.3, 10.7, 11.0], "RPBE": [-0.49, 0.2, 10.5, 10.9, 11.1], "bonds_at_the_saddle": "Mo–O 2.97 Å", "log10_prefactor": 12.6}, {"step": "MoOF* → MoF* + O*", "rev-vdW-DF2": [-0.1, 0.67, 5.5, 6.8, 7.6], "r²SCAN+rVV10": [-0.15, 0.67, 5.6, 6.8, 7.7], "optB88-vdW": [-0.11, 0.65, 5.8, 7.0, 7.9], "RPBE": [-0.21, 0.56, 6.7, 7.7, 8.5], "bonds_at_the_saddle": "Mo–O 3.62 Å", "log10_prefactor": 12.7}, {"step": "MoF* → Mo* + F*", "rev-vdW-DF2": [0.16, 0.58, 6.5, 7.6, 8.3], "r²SCAN+rVV10": [0.12, 0.62, 6.1, 7.2, 8.0], "optB88-vdW": [0.13, 0.55, 6.8, 7.8, 8.5], "RPBE": [0.41, 0.72, 5.0, 6.3, 7.3], "bonds_at_the_saddle": "Mo–F 2.80 Å", "log10_prefactor": 12.7}, {"step": "Mo* → Mo(s)", "reaction_energy_eV": {"rev-vdW-DF2": -1.12, "r²SCAN+rVV10": -1.18, "optB88-vdW": -1.03, "RPBE": -0.99}}]}, {"dose": "NH3", "sum": "2 NH3(g) + 2 F* + 2 O* → N2(g) + 2 H2O(g) + 2 HF(g)", "steps": [{"step": "NH3(g) → NH3*", "times": "2", "rev-vdW-DF2": [-1.12, 0.0, 5.3, 5.2, 5.2], "r²SCAN+rVV10": [-1.21, 0.0, 5.3, 5.2, 5.2], "optB88-vdW": [-1.12, 0.0, 5.3, 5.2, 5.2], "RPBE": [-0.67, 0.0, 5.3, 5.2, 5.2]}, {"step": "NH3* + N* → NH2* + NH*", "times": "2", "rev-vdW-DF2": [-0.63, 0.58, 7.3, 8.1, 8.7], "r²SCAN+rVV10": [-0.65, 0.62, 7.0, 7.8, 8.4], "optB88-vdW": [-0.62, 0.6, 7.1, 7.9, 8.5], "RPBE": [-0.45, 0.7, 6.1, 7.1, 7.8], "bonds_at_the_saddle": "N–H 1.22 Å, N–H 1.45 Å", "log10_prefactor": 13.2}, {"step": "NH2* → NH* + H*", "times": "2", "rev-vdW-DF2": [-0.92, 0.52, 9.3, 10.0, 10.5], "r²SCAN+rVV10": [-1.03, 0.5, 9.5, 10.1, 10.6], "optB88-vdW": [-0.89, 0.59, 8.5, 9.3, 9.9], "RPBE": [-0.81, 0.62, 8.2, 9.1, 9.7], "bonds_at_the_saddle": "N–H 1.27 Å", "log10_prefactor": 14.5}, {"step": "NH* → H* + N*", "times": "4", "rev-vdW-DF2": [-0.2, 1.16, 2.6, 4.5, 5.9], "r²SCAN+rVV10": [-0.25, 1.21, 2.1, 4.1, 5.5], "optB88-vdW": [-0.2, 1.22, 2.0, 4.0, 5.4], "RPBE": [-0.2, 1.19, 2.4, 4.3, 5.7], "bonds_at_the_saddle": "N–H 1.30 Å", "log10_prefactor": 14.8}, {"step": "F* + H* → HF*", "times": "2", "rev-vdW-DF2": [1.68, 1.78, -4.8, -1.6, 0.7], "r²SCAN+rVV10": [1.88, 1.99, -7.1, -3.4, -0.9], "optB88-vdW": [1.73, 1.84, -5.5, -2.2, 0.2], "RPBE": [1.46, 1.62, -3.2, -0.2, 1.9], "bonds_at_the_saddle": "F–H 1.16 Å", "log10_prefactor": 14.1}, {"step": "HF* → HF(g)", "times": "2", "rev-vdW-DF2": [0.32, 0.32, 10.9, 11.4, 11.7], "r²SCAN+rVV10": [0.41, 0.41, 9.9, 10.6, 11.0], "optB88-vdW": [0.32, 0.32, 10.8, 11.3, 11.6], "RPBE": [0.05, 0.05, 13.0, 13.1, 13.1], "log10_prefactor": 14.2}, {"step": "2 N* → N2*", "rev-vdW-DF2": [1.97, 2.59, -13.7, -8.9, -5.6], "r²SCAN+rVV10": [2.1, 2.78, -15.8, -10.7, -7.0], "optB88-vdW": [2.07, 2.63, -14.1, -9.3, -5.8], "RPBE": [2.01, 2.6, -13.8, -9.0, -5.6], "bonds_at_the_saddle": "N–N 1.82 Å", "log10_prefactor": 13.8}, {"step": "N2* → N2(g)", "rev-vdW-DF2": [1.61, 1.61, -0.6, 2.4, 4.4], "r²SCAN+rVV10": [1.8, 1.8, -2.6, 0.7, 3.0], "optB88-vdW": [1.5, 1.5, 0.6, 3.3, 5.2], "RPBE": [0.78, 0.78, 8.3, 9.7, 10.6], "log10_prefactor": 16.5}, {"step": "H* + O* → OH*", "times": "4", "rev-vdW-DF2": [1.12, 1.76, -4.9, -1.6, 0.7], "r²SCAN+rVV10": [1.17, 1.86, -5.9, -2.5, 0.0], "optB88-vdW": [1.12, 1.82, -5.4, -2.1, 0.3], "RPBE": [1.11, 1.74, -4.6, -1.4, 0.8], "bonds_at_the_saddle": "O–H 1.16 Å", "log10_prefactor": 13.9}, {"step": "2 OH* → H2O* + O*", "times": "2", "rev-vdW-DF2": [0.32, 0.55, 8.0, 8.9, 9.5], "r²SCAN+rVV10": [0.41, 0.61, 7.4, 8.4, 9.1], "optB88-vdW": [0.34, 0.58, 7.7, 8.6, 9.2], "RPBE": [0.06, 0.52, 8.4, 9.2, 9.7], "bonds_at_the_saddle": "O–H 1.19 Å, H–O 1.23 Å", "log10_prefactor": 13.7}, {"step": "H2O* → H2O(g)", "times": "2", "rev-vdW-DF2": [0.68, 0.68, 8.4, 9.4, 10.2], "r²SCAN+rVV10": [0.79, 0.79, 7.2, 8.5, 9.3], "optB88-vdW": [0.69, 0.69, 8.3, 9.4, 10.1], "RPBE": [0.29, 0.29, 12.5, 12.9, 13.1], "log10_prefactor": 15.4}]}]}, "competing_reactions": {"fastest_steps_of_each_reactant_and_ligand": {"MoO2F2*": [{"step": "MoO2F2* → MoOF2* + O*, with no saddle by assumption", "note": "Many starts of MoO2F2* fell apart as they relaxed on the learned potential PET-MAD, so the simulation lets it split and rejoin with no saddle, beside any path that has one. DFT didn't test that.", "reaction_energy_eV": {"rev-vdW-DF2": -0.38, "r²SCAN+rVV10": -0.44, "optB88-vdW": -0.4, "RPBE": -0.38}}, {"step": "MoO2F2* → MoOF2* + O*", "rev-vdW-DF2": [-0.38, 0.22, 10.5, 10.9, 11.2], "r²SCAN+rVV10": [-0.44, 0.19, 10.8, 11.2, 11.4], "optB88-vdW": [-0.4, 0.18, 10.9, 11.2, 11.4], "RPBE": [-0.38, 0.19, 10.8, 11.2, 11.4], "bonds_at_the_saddle": "Mo–O 2.65 Å", "log10_prefactor": 12.8}, {"step": "MoO2F2* → MoO2F* + F*", "values": "as above"}, {"step": "MoO2F2* → MoO2F2(g)", "rev-vdW-DF2": [4.05, 4.05, -24.8, -17.4, -12.2], "r²SCAN+rVV10": [4.54, 4.54, -30.0, -21.7, -15.9], "optB88-vdW": [4.08, 4.08, -25.1, -17.6, -12.4], "RPBE": [2.51, 2.51, -8.3, -3.8, -0.7], "log10_prefactor": 18.3}], "NH3*": [{"step": "NH3* + N* → NH2* + NH*", "values": "as above"}, {"step": "NH3* → NH2* + H*", "rev-vdW-DF2": [-0.83, 0.76, 5.8, 6.9, 7.7], "r²SCAN+rVV10": [-0.9, 0.78, 5.7, 6.8, 7.6], "optB88-vdW": [-0.82, 0.82, 5.2, 6.4, 7.3], "RPBE": [-0.65, 0.92, 4.1, 5.5, 6.5], "bonds_at_the_saddle": "N–H 1.33 Å", "log10_prefactor": 13.6}, {"step": "NH3* → NH3(g)", "rev-vdW-DF2": [1.12, 1.12, 4.3, 6.2, 7.5], "r²SCAN+rVV10": [1.21, 1.21, 3.3, 5.4, 6.8], "optB88-vdW": [1.12, 1.12, 4.3, 6.2, 7.4], "RPBE": [0.67, 0.67, 9.1, 10.2, 10.8], "log10_prefactor": 16.0}]}, "the_precursor_alone": {"about": "One dose and purge of the precursor on the clean face at 400 °C, in rev-vdW-DF2's simulation.", "gases_given_off_less_taken_up_per_nm2": {"MoO2F2(g)": -9.6, "MoOF4(g)": 4.5, "MoOF3(g)": 0.37, "MoF5(g)": 0.014}, "left_on_each_nm2": {"O*": 14}, "doubt": "For its gases to leave at 400 °C, the model's crowding has to weaken their binding: MoOF4's by at least 1.1 eV and MoOF3's by at least 1.5 eV. On a real face they may stay, or react in another way.", "one_of_its_routes": "MoO2F2(g) → 1/2 Mo(s) + 1/2 MoOF4(g) + 3/2 O*", "steps": [{"step": "MoO2F2(g) → MoO2F2*", "values": "as above"}, {"step": "MoO2F2* → MoOF2* + O*, with no saddle by assumption", "values": "as above"}, {"step": "MoOF2* → MoF2* + O*", "times": "1/2", "rev-vdW-DF2": [-0.71, 0.24, 9.9, 10.3, 10.6], "r²SCAN+rVV10": [-0.76, 0.24, 9.9, 10.4, 10.7], "optB88-vdW": [-0.73, 0.22, 10.1, 10.5, 10.8], "RPBE": [-0.63, 0.23, 10.0, 10.4, 10.7], "bonds_at_the_saddle": "Mo–O 2.72 Å", "log10_prefactor": 12.4}, {"step": "MoF2* → MoF* + F*", "times": "1/2", "rev-vdW-DF2": [0.3, 0.93, 4.0, 5.7, 6.9], "r²SCAN+rVV10": [0.25, 0.94, 3.9, 5.6, 6.8], "optB88-vdW": [0.3, 0.93, 4.0, 5.7, 7.0], "RPBE": [0.15, 0.79, 5.5, 6.9, 8.0], "bonds_at_the_saddle": "Mo–F 2.29 Å", "log10_prefactor": 13.9}, {"step": "MoF* → Mo* + F*", "times": "1/2", "values": "as above"}, {"step": "MoOF2* + F* → MoOF3*", "times": "1/2", "rev-vdW-DF2": [0.16, 0.6, 5.6, 6.7, 7.5], "r²SCAN+rVV10": [0.23, 0.61, 5.5, 6.6, 7.5], "optB88-vdW": [0.16, 0.58, 5.9, 6.9, 7.7], "RPBE": [0.0, 0.64, 5.2, 6.4, 7.2], "bonds_at_the_saddle": "Mo–F 2.38 Å", "log10_prefactor": 12.0}, {"step": "MoOF3* + F* → MoOF4*, with no saddle by assumption", "times": "1/2", "note": "Many starts of MoOF4* fell apart as they relaxed on the learned potential PET-MAD, so the simulation lets it split and rejoin with no saddle, beside any path that has one. DFT didn't test that.", "reaction_energy_eV": {"rev-vdW-DF2": 0.59, "r²SCAN+rVV10": 0.57, "optB88-vdW": 0.61, "RPBE": 0.79}}, {"step": "MoOF4* → MoOF4(g)", "times": "1/2", "rev-vdW-DF2": [3.61, 3.61, -20.1, -13.5, -8.9], "r²SCAN+rVV10": [4.19, 4.19, -26.3, -18.6, -13.3], "optB88-vdW": [3.7, 3.7, -21.1, -14.4, -9.7], "RPBE": [2.01, 2.01, -3.1, 0.5, 3.0], "log10_prefactor": 18.2}, {"step": "Mo* → Mo(s)", "times": "1/2", "values": "as above"}]}, "by_thermodynamics": {"about": "Each reactant's most favourable overall reaction by itself or with the film, whatever its rate, among the calculated solids and this network's gases, by rev-vdW-DF2's free energy at 300 °C.", "MoO2F2": {"reaction": "1/4 Mo(s) + MoO2F2(g) → 3/4 MoO2(s) + 1/2 MoOF4(g)", "electronic energy, and free energy at 200, 300 and 400 °C with each gas at 1 bar, in eV": {"rev-vdW-DF2": [-1.27, -0.66, -0.54, -0.43], "r²SCAN+rVV10": [-1.52, -0.92, -0.8, -0.68], "optB88-vdW": [-1.39, -0.78, -0.66, -0.55], "RPBE": [-0.26, 0.34, 0.46, 0.58]}, "agreement": "The functionals disagree on the sign at 300 °C, where they differ by up to 1.26 eV, or 205% of its mean size."}, "NH3": {"reaction": "2 Mo(s) + NH3(g) → Mo2N(s) + 3/2 H2(g)", "electronic energy, and free energy at 200, 300 and 400 °C with each gas at 1 bar, in eV": {"rev-vdW-DF2": [-0.29, -0.78, -0.82, -0.86], "r²SCAN+rVV10": [-0.12, -0.61, -0.64, -0.69], "optB88-vdW": [-0.35, -0.84, -0.88, -0.92], "RPBE": [0.37, -0.12, -0.16, -0.2]}, "agreement": "The functionals agree on the sign at 300 °C, where they differ by up to 0.72 eV, or 115% of its mean size."}}, "decomposition_in_the_gas": {"method": "Single points in Gaussian bases in our DFT code, on PBE0-D3(BJ) structures, for the single steps that a search with the learned potential OrbMol-v2 found likeliest. Saddles have transition-state theory's rates, and bonds that break without one a ceiling, from rejoining at every collision. The rates are for 10 Pa of the vapour in 100 Pa of N2, and are forward ones alone, so less is lost where the products rejoin. Surfaces, chains and routes of several steps aren't counted, and can be far faster. Against 5 measured rates of silanes' and aluminium alkyls' eliminations at high pressure, the rates were off by a mean factor of 18.1 in ωB97M-V, 19.8 in PBE0-D3(BJ) and 86.0 in r²SCAN-D4. As free-energy barriers, in ωB97M-V, 8 differences between them of over 0.2 eV (0.68 on average) were 29% off, and 100% had the right sign. So ωB97M-V missed our pass mark (tenfold, with differences under 50% off and 85% right in sign). No transition metal's rate was checked, nor the slowing at low pressure. These rates aren't in the simulation.", "MoO2F2": {"fastest_at_400_°C": "MoO2F2 → MoO2F + F", "log10 of a ceiling on the calculated channels' forward rate per second at 200, 300 and 400 °C": {"ωB97M-V": [-42.4, -32.4, -25.4], "PBE0-D3(BJ)": [-42.2, -32.2, -25.2], "r²SCAN-D4": [-44.9, -34.4, -27.0], "ωB97M(2)": [-42.9, -32.7, -25.7], "CCSD(T)": [-42.1, -32.1, -25.1]}}, "NH3": {"fastest_at_400_°C": "NH3 → NH2 + H", "log10 of a ceiling on the calculated channels' forward rate per second at 200, 300 and 400 °C": {"ωB97M-V": [-38.2, -29.6, -23.6], "PBE0-D3(BJ)": [-36.8, -28.6, -22.7], "r²SCAN-D4": [-36.3, -28.1, -22.3], "ωB97M(2)": [-38.4, -29.8, -23.8], "CCSD(T)": [-37.9, -29.4, -23.5]}}}}, "simulated_growth": {"about": "Simulated every 25 °C. Growth is the metal's atoms a nm² in the last cycle, and counts from 0.15. It's unlimited, as in chemical vapour deposition, if it's over 30 or if a dose of the precursor by itself still deposits over a quarter as much after 200 to 1,900 s of it, on the shared steps, which lack any traps or routes that this cycle's add. That deposit may then still be changing, by tenfold or more. What one reactant deposits otherwise is named at about that share, and etching is a net loss of the metal. Such rates assume an endless supply of gas. Self-limited growth needn't be saturated, since the cycle may clear the residues that stop a reactant by itself. A window is where growth is self-limited, the metal's share of the deposit is within 9 at.% of the film's, the precursor doesn't go on depositing with its residues, and no foreign solid is named. One is named only if it's favoured at the end of every dose (in unlimited growth, of the precursor's), among the elements and the incomplete set of compounds, nearly all binary, that were calculated. The face also has to hold over one atom a nm² of each of its foreign elements, even if only in whole ligands, so a solid may be favoured within a window too. Of several, the one that gains most for each of its atoms is named, though another may be more stable. All four functionals put every checked deposition from a halide, a carbonyl or RuO4 too far uphill, by about half of its enthalpy's mean size, so a lack of growth, or etching, may be false even where they agree.", "doubt": "Near or below the simulated amounts of O*, DFT's layers rebuild the face or react, so their saturation is unsure, and a real face may go on reacting.", "rev-vdW-DF2": {"outcomes": {"50 to 400 °C": "no growth of Mo, with solid MoN favoured", "425 to 650 °C": "no growth of Mo, with solid MoO2 favoured"}, "°C": [100, 150, 200, 250, 300, 350, 400], "Mo in a cycle": [0, 0.0089, 0, 0, 0, 0, 0], "Mo from the precursor alone": [0, 0.013, 0, 0, 0, 0, 0], "at_400_°C_where_the_cycles_give_no_growth": {"left_on_each_nm2": {"O*": 14, "N*": 8.7}}}, "r²SCAN+rVV10": {"outcomes": {"50 °C": "no growth of Mo", "75 to 425 °C": "no growth of Mo, with solid MoN favoured", "450 to 650 °C": "no growth of Mo, with solid MoO2 favoured"}, "°C": [100, 150, 200, 250, 300, 350, 400], "Mo in a cycle": [0, 0, 0, 0, 0, 0, 0], "Mo from the precursor alone": [0, 0, 0.015, 0, 0, 0, 0], "at_400_°C_where_the_cycles_give_no_growth": {"left_on_each_nm2": {"O*": 14, "N*": 10}, "most_limiting_step": "The face is still slowly filling with O, of which the doses remove less than they bring."}}, "optB88-vdW": {"outcomes": {"50 to 375 °C": "no growth of Mo, with solid MoN favoured", "400 to 650 °C": "no growth of Mo, with solid MoO2 favoured"}, "°C": [100, 150, 200, 250, 300, 350, 400], "Mo in a cycle": [0, 0.0056, 0, 0, 0, 0, 0], "Mo from the precursor alone": [0, 0.007, 0.0098, 0, 0, 0, 0], "at_400_°C_where_the_cycles_give_no_growth": {"left_on_each_nm2": {"O*": 14, "N*": 8.1}}}, "RPBE": {"outcomes": {"50 to 525 °C": "no growth of Mo", "550 to 650 °C": "etching"}, "°C": [100, 150, 200, 250, 300, 350, 400], "Mo in a cycle": [0, 0, 0, 0, 0, 0, 0], "Mo from the precursor alone": [0.0082, 0, 0, 0, 0, 0, 0], "still_changing_in_the_last_cycle": "50 °C", "at_400_°C_where_the_cycles_give_no_growth": {"left_on_each_nm2": {"O*": 14, "N*": 7.8}}}, "rev-vdW-DF2, if every adsorbate crowds every other": {"50 to 175 °C": "no growth of Mo", "200 to 650 °C": "no growth of Mo, with solid MoO2 favoured"}, "rev-vdW-DF2, if a metal atom can join or leave the film with one halogen, as at a kink": {"50 to 400 °C": "no growth of Mo, with solid MoN favoured", "425 to 650 °C": "no growth of Mo, with solid MoO2 favoured"}}, "one_simulated_cycle": {"about": "Cycle 100 of rev-vdW-DF2's simulation at 400 °C, on each nm². Only the largest amounts are given.", "doses": [{"dose": "MoO2F2", "gases_given_off_less_taken_up": {"N2(g)": 0.18}, "left_after_its_purge": {"O*": 14, "N*": 8.3}}, {"dose": "NH3", "gases_given_off_less_taken_up": {"H2(g)": 2.5, "NH3(g)": -1.7, "N2(g)": 0.65}, "left_after_its_purge": {"O*": 14, "N*": 8.7}}]}, "simulated_window_up_to_400_°C": {"rev-vdW-DF2": "none", "r²SCAN+rVV10": "none", "optB88-vdW": "none", "RPBE": "none", "agreement": "No functional has one.", "rev-vdW-DF2, if every adsorbate crowds every other": "none", "rev-vdW-DF2, if a metal atom can join or leave the film with one halogen, as at a kink": "none"}}